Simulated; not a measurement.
{"formula": "Na3PrTb2Te6", "space_group": "C2/m", "property": "relaxed structure and formation energy", "method": {"name": "r²SCAN+rVV10", "program": "our DFT code"}, "notes": ["A learned potential took the relaxation's first steps, and DFT finished it. No distortion of lower symmetry was looked for, except any that an order of spins or orbitals brings, so the crystal may be unstable against one.", "The values with spin–orbit coupling rest on a further run, with no atom moved. All the others leave it out. In our tests on six compounds, our DFT code and VASP differed by 0.01 eV per atom on average in the coupling's effect on the formation energy.", "The hull is built from a list of measured and predicted phases of these elements, in the same method. Most of those were relaxed by a learned potential and then loosely by DFT, which in a few left the potential's cell as it was.", "A label such as Na1 counts that element's sites, in the structure's order.", "The formation energy is relative to bcc Na, double hcp Pr, hcp Tb (taken without spin, though weak 5d moments would lower that metal by about 20 meV per atom in r²SCAN with 4f frozen) and trigonal Te.", "Our list of phases has no other structure of this formula, so none was compared.", "Pr and Tb are calculated as trivalent, with their 4f electrons held in the core, so those moments and levels are left out. Their PAW files are pslibrary's, regenerated with an added f projector that was set by agreement with VASP.", "Holding 4f in the core leaves false steps in formation energy from one lanthanide to the next. The energy above the hull mostly cancels these steps. A frozen 4f shell overstates the lanthanides' contraction. In our r²SCAN tests against measured cells, insulators' volumes were typically 2% too large with Pr or Nd and 1 to 2% too small with Dy to Tm, against 0.5% too large with Y, La or Lu.", "The gap in r²SCAN+rVV10 is typically 20 to 30% too narrow, by our tests.", "With spin–orbit coupling a gap in r²SCAN+rVV10 is usually too narrow, so it needn't be nearer the real one than the gap without.", "Its values with spin–orbit coupling are our DFT code's without it, plus the changes that VASP finds in r²SCAN, since our DFT code can't add it with our PAW files that hold 4f electrons in the core."], "structure": {"cell": {"a": 7.71, "b": 13.359, "c": 7.864, "beta": 109.1}, "sites": [["Na", "2a", 0, 0, 0], ["Na", "4g", 0, 0.3363, 0], ["Pr", "2d", 0, 0.5, 0.5], ["Tb", "4h", 0, 0.1671, 0.5], ["Te", "4i", 0.2376, 0, 0.7389], ["Te", "8j", 0.2508, 0.3291, 0.7392]], "relaxed_in": "r²SCAN+rVV10", "before_relaxation": {"source": "a calculated one from the Alexandria database", "space_group": "C2/m", "cell": {"a": 7.775, "b": 13.469, "c": 8.002, "beta": 108.93}, "sites": [["Na", "2a", 0, 0, 0], ["Na", "4g", 0, 0.3356, 0], ["Pr", "2d", 0, 0.5, 0.5], ["Tb", "4h", 0, 0.167, 0.5], ["Te", "4i", 0.2369, 0, 0.7354], ["Te", "8j", 0.2494, 0.3293, 0.7355]]}}, "values": {"formation_energy_eV_per_atom": -1.573, "energy_above_hull_meV_per_atom": 2, "band_gap_eV": 1.4, "gap_is_direct": false, "least_direct_gap_eV": 1.97, "density_g_per_cm3": 5.61, "volume_Å3_per_atom": 31.89, "magnetic_order_without_4f_moments": "none", "formation_energy_with_spin_orbit_eV_per_atom": -1.559, "band_gap_with_spin_orbit_eV": 1.1, "least_direct_gap_with_spin_orbit_eV": 1.84, "dimensions_of_bonding": 3, "is_polar": false, "nearest_neighbours_Å": {"Tb–Te": 3.1, "Na–Te": 3.17, "Pr–Te": 3.18}, "neighbours": {"Na1": "6 Te (2 at 3.17 and 4 at 3.25 Å) [NaTe₆ octahedron, angles 86 to 94°]", "Na2": "6 Te (2 at 3.19, 2 at 3.22 and 2 at 3.25 Å) [NaTe₆ octahedron, angles 86 to 94°]", "Pr": "6 Te at 3.18 Å [PrTe₆ octahedron]", "Tb": "6 Te at 3.10 Å [TbTe₆ octahedron]", "Te1": "2 Tb at 3.10 Å, 3 Na (1 at 3.17 and 2 at 3.22 Å) and 1 Pr at 3.18 Å", "Te2": "2 Tb at 3.10 Å, 1 Pr at 3.18 Å and 3 Na (1 at 3.19 and 2 at 3.25 Å)"}, "lowest_mixture_of_other_formulas": [{"formula": "NaTbTe2", "space_group": "R-3m", "share_of_atoms": 0.667, "formation_energy_eV_per_atom": -1.575, "structure_is_by_analogy": true}, {"formula": "NaPrTe2", "space_group": "Fd-3m", "share_of_atoms": 0.333, "formation_energy_eV_per_atom": -1.577, "structure_is_from": "the Materials Project"}], "energy_above_that_mixture_meV_per_atom": 2}, "notes_on_the_results": {"notes": ["Through its 6 Te, each Na shares edges with 6 Na, 2 Pr and 4 Tb, and corners with 2 Pr and 4 Tb. Through its 6 Te, Pr shares edges with 6 Na and 6 Tb, and corners with 6 Na. Through its 6 Te, Tb shares edges with 6 Na, 3 Pr and 3 Tb, and corners with 6 Na.", "No moments survive from a start with parallel spins.", "The band gap is indirect, from Γ to the zone-boundary point k = (0.5, 0.5, −0.5). The least direct gap lies at a point near k = (0, 0.79, 0). Here k is in the reciprocal axes of the conventional cell.", "In VASP's r²SCAN, the gap with spin–orbit coupling is 1.14 eV, against 1.44 eV without it. Its band edges weren't searched for again with spin–orbit coupling, so its gap with that may be too wide."], "on_the_method": {"known_error": "On compounds with a large volume per atom in our tests, it missed measured formation enthalpies by 0.06 eV per atom and volumes by 1.7% on average. Its competing phases and elements may have used any of our builds. Put on one zero, their energies agreed within 0.13 meV per atom in nine of ten, but about one magnetic run in fifty ended in another state."}}, "run_times": {"relaxation_and_ground_state": ["The learned potential PET-OMat, first guess at the structure, which DFT may not use (12 atoms): 6 s on 4 vCPUs (Intel Xeon).", "Our DFT code, r²SCAN+rVV10 single point (12 atoms, 3×3×3 k-mesh, spin-polarised): 13 s on 4 vCPUs (AMD EPYC).", "Our DFT code, r²SCAN+rVV10 single point (12 atoms, 108 k-points): 9 s on 16 vCPUs (Intel Xeon).", "Our DFT code, r²SCAN+rVV10 relaxation (12 atoms, 3×3×3 k-mesh, 5 steps): 11 s on 16 vCPUs (Intel Xeon).", "Our DFT code, r²SCAN+rVV10 single point with band energies, 2 runs (12 atoms, 3×3×3 k-mesh): 8 s (bands at 52 k-points) and 14 s (bands at 81 k-points) on 16 vCPUs (Intel Xeon).", "Our DFT code, r²SCAN+rVV10 single point with band energies (12 atoms, 3×3×3 k-mesh, bands at 15 k-points): 9 s on 4 vCPUs (AMD EPYC)."]}}